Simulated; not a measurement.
{"formula": "Sr3Pd2In9", "space_group": "Immm", "property": "relaxed structure and formation energy", "method": {"name": "r²SCAN", "program": "dft", "known_error": "On alloys and other crystals with few anions or none in our tests, it missed measured formation enthalpies by 0.05 eV per atom and volumes by 1.5% on average. Its competing phases and elements may have used any of our builds. Put on one zero, their energies agreed within 0.13 meV per atom in nine of ten, but about one magnetic run in fifty ended in another state."}, "notes": ["A learned potential took the relaxation's first steps, and DFT finished it. No distortion of lower symmetry was looked for, except any that an order of spins or orbitals brings, so the crystal may be unstable against one.", "The hull is built from a list of measured and predicted phases of these elements, in the same method. Most of those were relaxed by a learned potential and then loosely by DFT, which in a few left the potential's cell as it was.", "In our tests the cohesive energies of 22 transition metals missed by 0.4 eV per atom on average, and a compound carries its elements' errors in proportion.", "The states at the Fermi level are averaged over about 0.1 eV.", "A label such as Sr1 counts that element's sites, in the structure's order.", "The formation energy is relative to fcc Sr (ferromagnetic in r²SCAN, unlike the real metal; the moments lower that metal by about 8 meV per Sr atom), fcc Pd (ferromagnetic in r²SCAN, unlike the real metal; the moments lower that metal by about 10 meV per Pd atom) and tetragonal In.", "Our list of phases has no other structure of this formula, so none was compared."], "structure": {"cell": {"a": 4.749, "b": 11.008, "c": 13.665}, "sites": [["Sr", "2a", 0, 0, 0], ["Sr", "4i", 0, 0, 0.3114], ["Pd", "4h", 0, 0.2054, 0.5], ["In", "2d", 0.5, 0, 0.5], ["In", "8l", 0, 0.2824, 0.1266], ["In", "8l", 0, 0.3649, 0.3407]], "relaxed_in": "r²SCAN", "before_relaxation": {"source": "a calculated one from the Alexandria database", "space_group": "Immm", "cell": {"a": 4.764, "b": 11.224, "c": 13.792}, "sites": [["Sr", "2a", 0, 0, 0], ["Sr", "4i", 0, 0, 0.3165], ["Pd", "4h", 0, 0.219, 0.5], ["In", "2d", 0.5, 0, 0.5], ["In", "8l", 0, 0.282, 0.1236], ["In", "8l", 0, 0.3664, 0.3364]]}}, "values": {"formation_energy_eV_per_atom": -0.551, "energy_above_hull_meV_per_atom": 46, "cohesive_energy_eV_per_atom": 3.06, "band_gap_eV": 0.0, "states_at_fermi_level_per_eV_per_atom": 0.35, "unenhanced_sommerfeld_coefficient_mJ_per_K2_per_mol_of_atoms": 0.82, "density_g_per_cm3": 7.01, "volume_Å3_per_atom": 25.52, "magnetic_order": "none", "dimensions_of_bonding": 3, "is_polar": false, "nearest_neighbours_Å": {"Pd–In": 2.8, "In–In": 2.91, "Sr–Pd": 3.43, "Sr–In": 3.48}, "neighbours": {"Sr1": "12 In (8 at 3.55 and 4 at 3.56 Å), 4 Pd at 4.02 Å and 2 Sr at 4.26 Å", "Sr2": "2 Pd at 3.43 Å, 14 In (10 at 3.48 to 3.50 and 4 at 4.01 to 4.04 Å) and 1 Sr at 4.26 Å", "Pd": "8 In (2 at 2.80, 4 at 2.94 and 2 at 3.28 Å) and 2 Sr at 3.43 Å", "In1": "4 In at 2.95 Å, 4 Pd at 3.28 Å and 4 Sr at 3.50 Å [distorted cuboctahedron]", "In2": "5 In (4 at 2.91 to 3.06 and 1 at 3.46 Å), 2 Pd at 2.94 Å and 4 Sr (2 at 3.48, 1 at 3.56 and 1 at 4.01 Å)", "In3": "1 Pd at 2.80 Å, 4 In (2 at 2.91, 1 at 2.97 and 1 at 3.06 Å) and 4 Sr (2 at 3.49 and 2 at 3.55 Å)"}, "lowest_mixture_of_other_formulas": [{"formula": "SrIn2", "space_group": "P6_3/mmc", "share_of_atoms": 0.643, "formation_energy_eV_per_atom": -0.621, "structure_is_from": "the Materials Project"}, {"formula": "Pd2In3", "space_group": "P-3m1", "share_of_atoms": 0.357, "formation_energy_eV_per_atom": -0.556, "structure_is_from": "the Materials Project"}], "energy_above_that_mixture_meV_per_atom": 46}, "notes_on_the_results": {"notes": ["No moments survive from a start with parallel spins."]}, "run_times": {"relaxation_and_ground_state": ["The learned potential PET-MAD, first guess at the structure, which DFT may not use (14 atoms): 12 s on 4 vCPUs (AMD EPYC).", "r²SCAN single point, 2 runs (14 atoms): 13 s (24 k-points, spin-polarised) and 19 s (96 k-points, light settings) on 4 vCPUs.", "r²SCAN single point, 2 runs (14 atoms): 10 s (288 k-points) and 11 s (96 k-points, spin-polarised, light settings) on 16 vCPUs.", "r²SCAN relaxation (14 atoms, 135 k-points, 6 steps): 14 s on 16 vCPUs (AMD EPYC).", "r²SCAN single point with band energies (14 atoms, 135 k-points, bands at 114 k-points): 21 s on 16 vCPUs (Intel Xeon).", "Together these used 18 vCPU-minutes."]}}